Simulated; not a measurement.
{"formula": "CoNi3Al4", "space_group": "P4/mmm", "property": "magnetocrystalline anisotropy and orbital moments", "method": {"name": "r²SCAN with spin–orbit coupling, in the projected form, by second variation, summed by tetrahedra", "program": "dft", "known_error": "On 20 ferromagnetic metals in our tests, given their measured structures and orders, it had the measured easy direction for 16 and the anisotropy constant within a factor of two for 10, but another order can reverse its sign. r²SCAN has no unique form for spins that can tilt. On 60 random magnets with small cells, in the DFT code but with smearing, older PAW data and coarser k-meshes, the spin–orbit part in its multicollinear form, which we trust less, differed from the projected form's by a median of 21%, and had the other sign for 6. In the projected form, second variation came within 10% of self-consistent runs for 56 of the 58 of those that had both."}, "notes": ["The anisotropy is for 0 K, and includes the dipolar energy. We haven't tested the orbital moments against measurements.", "An element's sites are numbered as they come in the structure.", "The remaining notes are on the crystal's structure and ground state.", "r²SCAN puts the magnetic metals Cr, Fe and Co too low in energy beside many of their compounds, so one that has been made can seem unstable, most of all where that element is among its competing phases.", "r²SCAN can give a metal moments that are too large, or that the real one lacks, and can choose the wrong order."], "values": {"anisotropy_constant_MJ_per_m3": -0.023, "anisotropy_energy_meV_per_magnetic_atom": -0.013, "easy_plane_at_right_angles_to": "c", "direction_is_clear_of_the_k_point_error": true, "orbital_moments_μB": {"spins along c": {"Co": 0.019, "Ni2": 0.003}, "spins along a": {"Co": 0.025, "Ni2": 0.006}}}, "structure": {"cell": {"a": 2.86, "c": 11.409}, "sites": [["Co", "1a", 0, 0, 0], ["Ni", "1b", 0, 0, 0.5], ["Ni", "2g", 0, 0, 0.2482], ["Al", "2h", 0.5, 0.5, 0.1216], ["Al", "2h", 0.5, 0.5, 0.3744]], "relaxed_in": "r²SCAN", "starting_structure": "a calculated one from the Alexandria database"}, "ground_state": {"method": "r²SCAN", "program": "dft", "energy_above_hull_meV_per_atom": 6, "magnetic_order": "antiferromagnetic"}, "notes_on_the_results": {"notes": ["In the calculated order, spins are parallel out to 10.31 Å, and opposed in all of the Co–Co pairs at 11.41 Å and in none at 11.44 Å. The real crystal's pattern can be another.", "Spin–orbit coupling is added to the collinear state by second variation. In r²SCAN the spin moments within atomic spheres are Co ±0.74, Ni2 ±0.11 μB.", "The spins lie in the plane at right angles to c. Along c they cost 0.0134 meV per magnetic atom more, so K = −0.0230 MJ/m³, to within about 0.0031 from the k-points and how they are summed.", "In meV per magnetic atom, the energy along a less that along c is made of −0.0088 from spin–orbit coupling in second variation with smearing, +0.0009 from removing the smearing and −0.0055 from the dipolar fields between the atoms (without a sample's shape). Half the change in each element's spin–orbit energy is Co −0.0146, Ni +0.0050, Al +0.0002. That splits what two elements cause together equally between them, and would add up to the first part if second order were exact.", "Orbital moments are means over a site's atoms, projected on orthogonalised (Löwdin) atomic orbitals, in second variation, and positive where parallel to the atom's spin.", "The dipolar part is summed over the spin density of the run without spin–orbit coupling. It leaves out each atom's field on itself, taking an atom to be all the points that lie nearest to it. With touching spheres as the atoms, it would be −0.0053 meV per magnetic atom, in place of −0.0055.", "In its projected form, r²SCAN sees the spin density only along the direction that is being tested, so a tilt of the spins away from that direction has no exchange field.", "The finest k-mesh has 1,568 points. The directions' energies are summed on it by tetrahedra, which have no smearing but converge more slowly with the k-mesh. The density, the spin and orbital moments and the elements' shares have a Gaussian smearing of 0.1 eV. The PAW data and the cutoff, of 561 eV, are the defaults of the DFT code."]}, "run_times": {"this_property": ["r²SCAN single point (16 atoms, 196 k-points, spin-polarised): 73 s on 4 vCPUs (Intel Xeon).", "NumPy and SciPy, dipolar sum over the spin density: 18 s on 4 vCPUs (Intel Xeon).", "r²SCAN single point with force-theorem magnetic anisotropy, continued from the converged state, 2 runs (16 atoms, 196 k-points, spin-polarised): 2.3 min and 8.6 min (1,568-point k-mesh for the non-self-consistent bands) on 4 vCPUs (Intel Xeon).", "Together these used 50 vCPU-minutes."]}}